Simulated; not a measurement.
{"film": "hydrogenated amorphous carbon (a-C:H) with 36% H", "guest": "Ag", "charge": "+1", "method": "Plane-wave PAW DFT in our DFT code, at Γ, in fixed periodic cells with one added atom of the guest. Many starts were proposed by a learned potential, and r²SCAN found every structure here, with a cutoff of 330 eV, coarse grids and a held total spin. Energies are single points at those structures, with a free spin and the program's search for lower electronic states, in r²SCAN, r²SCAN+rVV10 and PBEsol at 570 eV, and in HSE06 and DD-PBE0 at 510 eV. (The cutoffs are smooth, and the program's warnings quote their upper ends, 10% higher.) Another method may prefer another site, spin or path than r²SCAN's. DD-PBE0 is PBE0 with 1/ε∞ of exact exchange, here 0.27. A full shell with a wide gap was tested for a magnetic state only in r²SCAN. There is no spin–orbit coupling, and no thermal or zero-point term. A cell's highest filled and lowest empty Kohn–Sham levels are given where they lie at the guest, shifted for its images, which can put them outside the gap.", "cells": "The film is modelled by 5 periodic cells, with no surface, which were chosen from 12 for a low energy and a wide gap. Each was built from chosen groups, with no dangling bond, by Wooten, Winer and Weaire's bond switching on our own rough springs, at a chosen 1.75 g/cm³, so its chemistry is assumed, and a deposited film has more defects. The learned potential PET-MAD-S 1.6 then relaxed each, with or without a brief anneal, and kept whichever of 20 or more local disturbances lowered it, and r²SCAN+rVV10 relaxed it to zero stress. This record uses 2 of them.", "check_against_measurements": "This film and charge haven't been checked. In the method's main check, which it missed, singly charged ions' barriers in SiO₂ and As₂Se₃ were about a quarter too low. Six looser comparisons were from 56% too low to 31% too high, and four disputed or doubtful measurements were missed by factors of 2 to 9.", "known_errors": "Cells' barriers scatter by a median 21% of their mean. A missed chain leaves a barrier too high, and a missed site too low. Searched twice as hard from another seed, 11 barriers under 2.8 eV moved by a mean of 7% (37% at worst). Higher ones are usually too high: 11 moved by a mean of 12% (39% at worst), mostly downwards. The RPA, at r²SCAN's structures, differed from 113 full shells' barriers by a mean of 4%, and VASP's r²SCAN from 14 barriers by 1%. In cells four times as large, 9 barriers at charge +1 moved by a mean of 1.4%, and 3 other saddles weren't found again. Real films have rarer and deeper traps, and other defects, than a few small cells do.", "film_alone": {"atoms_in_a_cell": {"C": 96, "H": 54}, "density_g_per_cm3": 1.75, "r²SCAN_permittivity_at_Γ_as_a_median_of_three_cells": {"static": 3.82, "optical": 3.73}, "gap_at_Γ_eV": {"r²SCAN": 2.42, "r²SCAN+rVV10": 2.41, "PBEsol": 2.22, "HSE06": 3.15, "DD-PBE0": 4.03}}, "definitions": "A cell's barrier is the highest top on the lowest chain of hops found that takes the guest from its lowest site to a site at least 10 Å away, and counts from the lowest site. The search, in r²SCAN, pulled the guest from the low sites in many directions, ran elastic bands between some of them, converged the saddles that mattered, and relaxed to both sides of each. The other methods were run only at the first site and r²SCAN's one or two highest tops, so they can miss their own highest. It's that atom's own barrier, with no field and no other defect. The charge is the whole cell's, and the barrier has no correction for its images. The film's strain energy is that of its atoms as they stand, with the guest taken away, over the untouched film. Its lasting change compares the last site with the first, each emptied and relaxed. Two of the film's atoms count as bonded up to 0.33 Å over their covalent radii's sum, unless both are Si, Ge, B or P and they share two or more N, O or C neighbours. A bond is listed as broken or made only if their distance also changes by over 0.5 Å, and a metal's contacts with metals, Si or Ge aren't listed.", "this_charge's_mean_energy_over_the_stablest_at_mid-gap_eV": {"r²SCAN": 0.21, "HSE06": 0.04}, "mean_barrier_eV": {"r²SCAN": 1.37, "r²SCAN+rVV10": 1.41, "PBEsol": 1.51, "HSE06": 1.35, "DD-PBE0": 1.37}, "methods_spread_percent_of_r²SCAN's": 12, "methods_agree_on_the_cells'_order": true, "rates": {"about": "log₁₀ of the rate a second of such a move, from each method's mean barrier, with an assumed prefactor of 10¹³ a second, no field, and the film and the charge unchanged. An error of 0.2 eV is 1.5 powers of ten at 400 °C.", "100 °C": {"r²SCAN": -5.5, "r²SCAN+rVV10": -6.0, "PBEsol": -7.4, "HSE06": -5.2, "DD-PBE0": -5.5, "r²SCAN's_slowest_and_fastest_cells": [-5.7, -5.3]}, "400 °C": {"r²SCAN": 2.7, "r²SCAN+rVV10": 2.4, "PBEsol": 1.7, "HSE06": 2.9, "DD-PBE0": 2.7, "r²SCAN's_slowest_and_fastest_cells": [2.6, 2.9]}}, "by_cell": {"cell 1": {"search": "153 pulls and 6 bands met 22 sites and 9 converged saddles, in 4,269 force calls, of which the last 3,705 gained little or nothing.", "barrier_eV": {"r²SCAN": 1.35, "r²SCAN+rVV10": 1.38, "PBEsol": 1.52, "HSE06": 1.31, "DD-PBE0": 1.33}, "r²SCAN": {"lowest_site": {"film's_bonds_changed": "none", "neighbours_Å": "C 2.34, H 2.34, C 2.37, C 2.37", "guest's_Bader_charge_e": 0.53, "cell's_moment_μB": 0, "film's_strain_energy_eV": 0.11, "atoms_within_3.6_Å_of_the_guest_xyz": "C 1.00 -0.02 -2.12; H -1.16 2.02 0.17; C -0.14 -1.70 1.65; C 0.68 -2.17 0.66; H 1.40 2.05 0.34; C 1.60 -1.18 -1.75; H -1.20 -1.92 1.59; H 1.54 0.92 -2.13; H 1.75 -2.05 0.84; H -1.76 -0.01 2.30; C -2.21 -0.65 -1.75; C -1.54 0.33 -2.57; C -0.22 -0.24 -3.02; C 0.33 -3.07 -0.53; C 0.73 -2.40 -1.96; C 0.44 -1.19 2.94; H 0.89 2.39 2.01; C -1.71 -1.88 -2.03; H 1.50 -0.96 2.73; H -2.81 1.14 1.29; C 1.25 2.86 1.09; C -1.19 3.14 0.11; C -3.26 -0.17 -0.89; C -0.45 -1.80 -2.87; H 0.42 0.95 3.26; H -0.20 2.50 -2.47"}, "highest_top": {"distance_from_the_lowest_site_Å": 5.8, "film's_bonds_changed_since_then": "none", "neighbours_Å": "H 2.26, C 2.64, C 2.70", "guest's_Bader_charge_e": 0.61, "cell's_moment_μB": 0, "lowest_empty_level": {"over_the_film's_valence_edge_eV": -0.2, "share_on_the_guest": 0.45}, "film's_strain_energy_eV": 0.13, "atoms_within_3.6_Å_of_the_guest_xyz": "H 0.97 1.87 0.82; H 0.70 -2.08 0.88; C 1.26 -1.49 1.61; C 0.67 -0.64 2.47; H -0.91 1.78 1.77; H 2.08 1.63 -0.57; C -0.70 -0.21 2.60; H 0.91 -0.20 -2.57; C -1.31 0.96 2.36; C 1.80 2.30 0.25; H -0.65 -0.95 -2.91; H 3.25 -0.06 0.41; H -2.68 0.65 -1.79; H 1.56 -2.90 -0.70; C 0.38 -0.92 -3.25; H -2.94 1.72 0.13; H -1.27 0.81 -3.07; H -1.31 -3.18 0.26; H -1.97 -2.15 1.86"}, "hops": [{"top_eV": 1.2, "neighbours_at_the_top_Å": "H 2.23", "next_site_eV": 0.89, "neighbours_there_Å": "H 2.20, C 2.35, C 2.81", "guest_moves_Å": 3.6, "film's_largest_move_Å": 0.2}, {"top_eV": 1.33, "neighbours_at_the_top_Å": "H 1.95, H 2.19, H 2.21", "next_site_eV": 0.39, "neighbours_there_Å": "H 2.22, C 2.38, C 2.51, C 2.63, C 2.65", "guest_moves_Å": 4.4, "film's_largest_move_Å": 0.2}, {"top_eV": 1.35, "neighbours_at_the_top_Å": "H 2.26, C 2.64, C 2.70", "next_site_eV": 0.75, "neighbours_there_Å": "H 2.17, H 2.28, C 2.40, C 2.45", "guest_moves_Å": 5.5, "film's_largest_move_Å": 0.2, "lesser_sites_passed": 1}, {"top_eV": 0.98, "neighbours_at_the_top_Å": "H 1.97, H 2.19, H 2.22, H 2.26, C 2.61, C 2.62", "next_site_eV": 0.0, "neighbours_there_Å": "C 2.34, H 2.34, C 2.37, C 2.37", "guest_moves_Å": 4.2, "film's_largest_move_Å": 0.3}], "film's_bonds_changed_at_the_end": "none", "lasting_change_in_the_film_eV": 0.0}}, "cell 2": {"search": "203 pulls and 12 bands met 21 sites and 13 converged saddles, in 7,817 force calls, until nothing was left to try.", "barrier_eV": {"r²SCAN": 1.39, "r²SCAN+rVV10": 1.44, "PBEsol": 1.5, "HSE06": 1.4, "DD-PBE0": 1.42}, "r²SCAN": {"lowest_site": {"film's_bonds_changed": "none", "neighbours_Å": "H 1.96, H 2.29, C 2.30, C 2.30, C 2.37, C 2.46, C 2.81", "guest's_Bader_charge_e": 0.5, "cell's_moment_μB": 0, "film's_strain_energy_eV": 0.19, "atoms_within_3.6_Å_of_the_guest_xyz": "H -0.78 -0.86 1.58; H -2.13 -0.61 -0.58; C 0.98 1.22 -1.68; C 1.11 1.95 -0.50; C 0.19 -2.36 -0.11; C 1.33 -1.99 0.57; C 2.62 -0.40 -0.91; C 1.94 0.16 -2.10; C -1.00 -1.89 1.94; C -1.28 2.61 -0.73; H -0.69 -0.38 -2.90; C 2.98 0.50 0.02; C -0.98 -2.81 0.74; H 0.19 2.54 1.72; C 0.59 -2.67 -1.48; C 0.10 3.09 -0.31; C -0.07 1.68 -2.65; C -2.62 -1.57 -0.79; C 2.49 1.94 0.14; C -1.37 2.08 -1.95; H -2.87 0.03 1.37; C 2.52 -1.92 -0.41; H -1.92 0.22 2.81; C 1.49 -2.33 2.03; H -2.14 2.79 -0.09; C -0.60 0.54 -3.50"}, "highest_top": {"distance_from_the_lowest_site_Å": 9.4, "film's_bonds_changed_since_then": "none", "neighbours_Å": "H 1.91, H 1.94, H 2.08, H 2.16, H 2.33", "guest's_Bader_charge_e": 0.54, "cell's_moment_μB": 0, "lowest_empty_level": {"over_the_film's_valence_edge_eV": -0.04, "share_on_the_guest": 0.3}, "film's_strain_energy_eV": 0.16, "atoms_within_3.6_Å_of_the_guest_xyz": "H 0.08 -1.84 0.49; H 0.62 1.52 -1.03; H -1.49 1.14 -0.89; H -1.85 -0.39 1.03; H 2.07 -0.83 0.68; H 0.93 2.25 1.26; H 2.52 1.14 -0.49; C 0.43 -2.62 1.22; C -1.65 2.21 -1.12; C -2.72 -1.02 0.70; H -0.36 0.59 -2.93; C 0.64 2.58 -1.43; C -2.88 -0.92 -0.83; H 0.28 -2.26 2.23; C 2.70 -1.73 0.66; H -1.41 2.92 0.98; C -1.18 3.22 -0.05; C -0.67 2.59 -2.27; C 0.35 3.51 -0.32; C 1.29 3.21 0.83; C 1.84 -2.96 0.81; C -2.51 -2.04 -1.53"}, "hops": [{"top_eV": 1.37, "neighbours_at_the_top_Å": "H 2.03, H 2.08, H 2.09, C 2.38, C 2.49", "next_site_eV": 0.27, "neighbours_there_Å": "H 2.10, C 2.26, C 2.44", "guest_moves_Å": 7.8, "film's_largest_move_Å": 0.6}, {"top_eV": 1.39, "neighbours_at_the_top_Å": "H 1.91, H 1.94, H 2.08, H 2.16, H 2.33", "next_site_eV": 0.87, "neighbours_there_Å": "H 2.09, H 2.18, H 2.27, C 2.40, C 2.46", "guest_moves_Å": 4.6, "film's_largest_move_Å": 0.6}], "film's_bonds_changed_at_the_end": "none", "lasting_change_in_the_film_eV": 0.0}}}, "run_times": ["further relaxations at one charge, in r²SCAN at the searches' cutoff, in our DFT code, 2 runs (151 atoms): 61 to 74 s each on one H100.", "a stretch of the search for hops, in r²SCAN at the searches' cutoff, in our DFT code, 2 runs (151 atoms): 378 to 759 s each on one H100.", "single points in r²SCAN, with the search for lower states, in our DFT code, 5 runs (150 to 151 atoms): 177 to 425 s each on 8 vCPUs (AMD EPYC 9755).", "single points in r²SCAN, then r²SCAN+rVV10, then PBEsol, with the search for lower states, in our DFT code, 6 runs (151 atoms): 124 to 208 s each on 8 vCPUs (AMD EPYC 9755).", "single points in HSE06, then DD-PBE0, with the search for lower states, in our DFT code, 6 runs (151 atoms): 13 to 39 s each on one H100.", "relaxations of the film with the guest taken out, in r²SCAN at the searches' cutoff, in our DFT code, 2 runs (150 atoms): 137 to 190 s each on 4 vCPUs (AMD EPYC 9755)."]}